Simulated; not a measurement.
{"formula": "NdN", "space_group": "Fm-3m", "property": "relaxed structure and ground state", "method": {"name": "r²SCAN0", "program": "our DFT code", "in_general": "The crystal is relaxed with density functional theory in our DFT code, a plane-wave PAW code, using r²SCAN0, a hybrid of r²SCAN with a quarter of exact exchange, with spin. DFT starts from a learned potential's guess (PET-MAD or PET-OMat) where that lies near the starting structure, and from the starting structure too where the guess goes far. A few collinear magnetic orders are tried wherever a moment survives, and the relaxation keeps the starting symmetry unless such an order lowers it. All this is at 0 K, for perfectly ordered crystals, without zero-point energy, spin–orbit coupling, a Hubbard U or long-range dispersion forces. Here r²SCAN relaxes each crystal first and searches its magnetic orders. r²SCAN0 then relaxes it again on a coarser k-mesh, and its energy is corrected to the usual mesh by the change that r²SCAN shows between the two. In HSE06, where we tested it, that leaves an error of about 2 meV per atom in an insulator, and up to 20 in a metal. Where both functionals give a crystal no moments and a gap of over 0.15 eV, and r²SCAN shows that the coarser mesh displaces its structure, that is corrected in the same way.", "caveats": ["r²SCAN0 is meant for wide gaps. In our tests, those that it put under 5 eV were 0.8 eV too wide on average.", "Holding 4f in the core can leave false steps in formation energy against La and Lu, which keep it in the valence. We haven't measured them in r²SCAN0. A frozen 4f shell overstates the lanthanides' contraction. In our r²SCAN tests against measured cells, insulators' volumes were typically 2% too large with Pr or Nd and 1 to 2% too small with Dy to Tm, against 0.5% too large with Y, La or Lu.", "Our PAW files hold the 4f electrons of Nd in the core, as those of a trivalent ion, so its 4f moments and levels are left out unless a method treats that shell by name."]}, "notes": ["Nd is calculated as trivalent, with its 4f electrons held in the core, so their moment and levels are left out. Its PAW file is pslibrary's, regenerated by Quantum ESPRESSO 7.5's atomic code with an added f projector that was set by agreement with VASP.", "Holding 4f in the core can leave false steps in formation energy against La and Lu, which keep it in the valence. We haven't measured them in r²SCAN0. A frozen 4f shell overstates the lanthanides' contraction. In our r²SCAN tests against measured cells, insulators' volumes were typically 2% too large with Pr or Nd and 1 to 2% too small with Dy to Tm, against 0.5% too large with Y, La or Lu."], "values": {"volume_Å3_per_atom": 17.03, "density_g_per_cm3": 7.72, "formation_energy_eV_per_atom": -1.652, "band_gap_eV": 1.43, "least_direct_gap_eV": 1.54, "magnetic_order_without_4f_moments": "none"}, "structure": {"cell": {"a": 5.145}, "sites": [["Nd", "4a", 0, 0, 0], ["N", "4b", 0.5, 0.5, 0.5]], "relaxed_in": "r²SCAN0", "starting_structure": "a measured one from the Crystallography Open Database", "before_relaxation": {"space_group": "Fm-3m", "cell": {"a": 5.132}, "sites": [["Nd", "4a", 0, 0, 0], ["N", "4b", 0.5, 0.5, 0.5]]}}, "measured": ["Measured at an unlisted temperature: a = 5.132 Å (Monatshefte für Chemie 111, 945, 1980; COD 1537963). The relaxed volume is 0.8% larger."], "notes_on_the_results": {"notes": ["Relaxed NdN: space group Fm-3m, 2 atoms in the primitive cell, 17.03 Å³ per atom, 7.72 g/cm³", "Neighbours: Nd has 6 N at 2.57 Å and 12 Nd at 3.64 Å [NdN₆ octahedron]. N has 6 Nd at 2.57 Å.", "Formation energy: −1.652 eV per atom, from double hcp Nd (space group P6_3/mmc) and N₂ molecules.", "Magnetism: no moments. Nd's 4f moment is left out, since its 4f electrons are held in the core.", "r²SCAN had relaxed the crystal to 17.14 Å³ per atom.", "Band gap (r²SCAN0): 1.43 eV, indirect, from Γ to X. The least direct gap is 1.54 eV, at X. On this structure r²SCAN's gap is 0.11 eV, and its least direct gap is 0.20 eV. r²SCAN0 is meant for wide gaps. In our tests, those that it put under 5 eV were 0.8 eV too wide on average."]}, "run_times": {"this_calculation": ["Our DFT code, r²SCAN single point, 7 runs (2 atoms): from 3 s (10×10×10 k-mesh) to 8 s (7×7×7 k-mesh, spin-polarised, light settings) on 4 vCPUs, summing to 38 s.", "Our DFT code, r²SCAN relaxation (2 atoms, 8×8×8 k-mesh, 5 steps): 7 s on 4 vCPUs (Intel Xeon).", "Our DFT code, r²SCAN0 relaxation (2 atoms, 6×6×6 k-mesh, 4 steps): 27 s on 16 vCPUs (AMD EPYC).", "Our DFT code, r²SCAN single point with band energies, 3 runs (2 atoms, 9×9×9 k-mesh): from 3 s (bands at 13 k-points) to 4 s (bands at 132 k-points) on 4 vCPUs (AMD EPYC), summing to 10 s.", "Our DFT code, r²SCAN0 single point (2 atoms, 432 k-points): 7 s on 16 vCPUs (Intel Xeon).", "Our DFT code, r²SCAN0 single point with band energies (2 atoms, 432 k-points, bands at 1 k-point): 9 s on 16 vCPUs (Intel Xeon).", "Together these used 15 vCPU-minutes."]}}